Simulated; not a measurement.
{"formula": "Ca5Zn4Ge", "space_group": "P4/mmm", "property": "electric field gradients and quadrupole couplings", "method": {"name": "r²SCAN", "program": "dft", "known_error": "In our tests on 74 crystals, 83 quadrupole couplings of various elements lay typically 10% from the measured ones, and within 25% four times in five, though small ones can be far off."}, "notes": ["The gradients are for atoms at rest. Vzz is the tensor's principal value of largest size. A coupling is the size of eQVzz/h, for the isotope's tabulated quadrupole moment Q (Stone, IAEA, INDC(NDS)-0833, 2021). A site's number counts its element's sites in the structure's order."], "caution": "Some of these results are doubtful; see the notes after them.", "values": {"sites": {"Ca1": {"Vzz_1e21_V_per_m2": 0.18, "asymmetry": 0.0, "isotope": "43Ca", "quadrupole_coupling_size_MHz": 0.176, "highest_NQR_line_MHz": 0.038}, "Ca2": {"Vzz_1e21_V_per_m2": -0.45, "asymmetry": 0.0, "isotope": "43Ca", "quadrupole_coupling_size_MHz": 0.441, "highest_NQR_line_MHz": 0.094}, "Ca3": {"Vzz_1e21_V_per_m2": -0.16, "asymmetry": 0.0, "isotope": "43Ca", "quadrupole_coupling_size_MHz": 0.162, "highest_NQR_line_MHz": 0.035}, "Zn1": {"Vzz_1e21_V_per_m2": -0.61, "asymmetry": 0.0, "Vzz_axis": "along c", "isotope": "67Zn", "quadrupole_coupling_size_MHz": 1.81, "highest_NQR_line_MHz": 0.543}, "Zn2": {"Vzz_1e21_V_per_m2": 2.49, "asymmetry": 0.0, "Vzz_axis": "along c", "isotope": "67Zn", "quadrupole_coupling_size_MHz": 7.33, "highest_NQR_line_MHz": 2.2}, "Ge": {"Vzz_1e21_V_per_m2": -5.39, "asymmetry": 0.0, "isotope": "73Ge", "quadrupole_coupling_size_MHz": 25.5, "highest_NQR_line_MHz": 4.26}}}, "structure": {"cell": {"a": 3.646, "c": 18.217}, "sites": [["Ca", "1a", 0, 0, 0], ["Ca", "2g", 0, 0, 0.2014], ["Ca", "2g", 0, 0, 0.4029], ["Zn", "2h", 0.5, 0.5, 0.0987], ["Zn", "2h", 0.5, 0.5, 0.3002], ["Ge", "1d", 0.5, 0.5, 0.5]], "relaxed_in": "r²SCAN", "starting_structure": "a calculated one from the Alexandria database"}, "ground_state": {"method": "r²SCAN", "program": "dft", "energy_above_hull_meV_per_atom": 109, "magnetic_order": "none"}, "notes_on_the_results": {"notes": ["At Ca1, Ca2, Ca3 and Ge, a coarser mesh of k-points may change the gradient by up to a quarter, or by 0.04 × 10²¹ V/m² where it is small."]}, "run_times": {"this_property": ["r²SCAN single point with electric field gradients, 2 runs (10 atoms): 13 s (784 k-points) and 16 s (1,734 k-points) on 16 vCPUs (AMD EPYC)."]}}